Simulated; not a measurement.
{"fragment": "CH3NC(CH3)NC", "formula": "C4H6N2", "face": "CoSi(100)", "about": "Part of a network of reactions for the thermal atomic layer deposition of CoSi on itself. The slab was cut from the crystal at rev-vdW-DF2's lattice (a = 4.419 Å), and is 7.5 Å thick, with its lowest 50% of atoms held and Co and Si outermost. In rev-vdW-DF2 it had the lowest surface energy, by only 1 to 3%, of 29 endings of 6 low-index faces that aren't polar, each in its smallest cell, at chemical potentials midway between those of the film's equilibria with its two neighbouring solids. In rev-vdW-DF2's tests of this slab with Cl, CO and an adatom, a finer k-mesh than the energies' moved an energy of adsorption by up to 0.008 eV (0.5%), a wider cell (where the site was the same) by 0.005 eV (0.3%), and more held layers by 0.01 eV (0.7%), where the percentages are of those energies' mean size. The clean slab has no moment in rev-vdW-DF2, but r²SCAN+rVV10 has a magnetic state that is 20 meV an atom lower, which isn't used.", "method": "Plane-wave PAW DFT. rev-vdW-DF2 made the structures and vibrations, from starts that learned potentials proposed, and r²SCAN+rVV10, optB88-vdW and RPBE are single points on those structures. optB88-vdW is close kin to rev-vdW-DF2, so their agreement shows little, and RPBE has no dispersion, so it binds large fragments too weakly. A star marks what is adsorbed. Each fragment is alone in its cell on a clean face, where a film that grows is crowded and rough. Energies are electronic, with no zero-point energy unless they say so. The slab is Co48Si48, with its lowest 48 atoms held, in a cell of 1.17 nm² by 25 Å, with a dipole correction. Its k-mesh is 2×2 shifted for structures and 3×3 for energies, which are extrapolated from a Gaussian smearing of 0.2 eV. Each energy had a search for lower electronic states. rev-vdW-DF2's also tested for a magnet, and the other methods have spin only where it found one. Free molecules and solids were relaxed in rev-vdW-DF2 too, in cells and meshes of their own, and each method has one cutoff for them and the slab. Atoms count as bonded within 1.22 times the sum of their covalent radii plus 0.1 Å, and hollows of different stacking aren't told apart. Wavenumbers are with the slab held still, so by the reduced mass the stretch of a bond to one of its atoms is too low, by up to about half where that atom is much the lighter.", "search": "The learned potential PET-MAD relaxed 112 starts, which were made by docking it at random sites. It then tried 96 changes to the lowest. Another learned potential relaxed 144 more starts. DFT relaxed 5 of the proposed structures.", "known_errors": ["Against 9 binding energies of H, O and small molecules on Ru, Rh and Ir, derived from measurements, the mean absolute error was 0.33 eV (29% of the mean size) in rev-vdW-DF2, 0.49 (43%) in r²SCAN+rVV10, 0.33 (29%) in optB88-vdW and 0.29 (25%) in RPBE. In rev-vdW-DF2, all of them were too strong. RPBE's error is mostly that of NH₃ and two alkanes, which it binds too weakly or not at all. In rev-vdW-DF2, 7 differences between them of over 0.2 eV (0.61 on average) were 25% off, and 100% had the right sign. So rev-vdW-DF2 missed our pass mark (0.2 eV and 25%, with differences under 50% off and 85% right in sign). Trends between faces are barely tested. No measured case had a halogen, a precursor or a large ligand, or was on Mo or a compound.", "A random 75 early fragments were searched again, about three times as hard and from another seed. In rev-vdW-DF2 that found a state over 0.1 eV lower (3% of a mean formation energy) in 6 of them, by at most 0.8 eV. The larger ones among them had had about 50 to 65 starts on PET-MAD, where later ones have 112."], "first_starts_that_became_something_else_on_PET-MAD": {"CH3CNCH3* + CN*": 3}, "formation_energy_eV": {"reaction": "4 CH4(g) + 2 NH3(g) → CH3NC(CH3)NC* + 8 H2(g)", "rev-vdW-DF2": 4.5, "r²SCAN+rVV10": 5.12, "optB88-vdW": 4.38, "RPBE": 6.22, "range": "1.84 eV, 36% of their mean size (0.74 eV without RPBE)", "signs": "agree"}, "in_rev-vdW-DF2": {"bonded": "C to 1 Co; N to 1 Co", "bonds_to_the_slab_Å": {"C1–Co(s)": [1.76], "N8–Co(s)": [1.97]}, "own_bonds_Å": {"C1–N2": 1.21, "N2–C3": 1.36, "C3–C4": 1.51, "C3–N8": 1.31, "N8–C9": 1.47}, "bader_charge_e": -0.29, "bader_charges_e": {"C1": 0.62, "N2": -1.43, "C3": 1.08, "C4": 0.03, "N8": -1.08, "C9": 0.3}, "work_function_eV": {"clean": 4.79, "with_it": 3.83}, "d_band_centre_of_the_bonded_atoms_when_clean_eV": -1.05, "largest_move_of_a_slab_atom_Å": 0.24, "wavenumbers_cm-1": "39 68 90 124 137 179 203 268 317 368 385 411 537 540 579 802 976 1006 1049 1078 1112 1255 1355 1373 1415 1423 1446 1451 1507 1860 2935 2953 2990 3009 3033 3065", "poses_and_their_eV_above_it_on_the_structures_mesh": [["C to 1 Co; N to 1 Co", 0.0], ["C to 1 Co; N to 1 Co", 0.06], ["C to 1 Co (×2); N to 1 Co and 1 Si", 0.14], ["C to 1 Co and 1 Si; N to 1 Co", 0.16], ["C to 1 Co and 1 Si; N to 1 Co", 0.21]], "structure_Å": "C1 0.00 0.00 1.55; N2 0.56 0.61 2.43; C3 1.43 1.55 2.90; C4 1.42 1.70 4.41; H5 2.38 1.43 4.85; H6 0.65 1.04 4.82; H7 1.19 2.74 4.70; N8 2.20 2.24 2.09; C9 3.12 3.22 2.69; H10 2.79 4.23 2.40; H11 3.18 3.16 3.78; H12 4.12 3.06 2.27; Co(s) -0.65 -0.70 0.07; Co(s) 2.32 2.27 0.12"}, "run_times": ["a search for a fragment's poses with the learned potential PET-MAD (108 atoms): 822 s on 16 vCPUs (AMD EPYC).", "relaxations with a learned potential, and not DFT (108 atoms): 27 s on one shared H100.", "rev-vdW-DF2 relaxation of a slab, 6 runs (96 to 108 atoms): 26 to 401 s each on 16 vCPUs (AMD EPYC, Intel Xeon).", "rev-vdW-DF2 single point on a slab, with a search for lower electronic states, 3 runs (96 to 108 atoms): 18 to 654 s each on 16 vCPUs (AMD EPYC).", "r²SCAN+rVV10 single point on a slab, with a search for lower electronic states, 2 runs (96 to 108 atoms): 141 to 173 s each on 16 vCPUs (AMD EPYC).", "optB88-vdW single point on a slab, with a search for lower electronic states, 2 runs (96 to 108 atoms): 42 to 254 s each on 16 vCPUs (AMD EPYC, Intel Xeon).", "RPBE single point on a slab, with a search for lower electronic states, 2 runs (96 to 108 atoms): 36 to 46 s each on 16 vCPUs (AMD EPYC).", "rev-vdW-DF2 force constants of an adsorbate by finite differences in the DFT code, 2 runs (108 atoms): 755 to 2,080 s each on 16 vCPUs (AMD EPYC, Intel Xeon)."]}